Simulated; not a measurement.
{"formula": "Sc2Pd9Pt", "space_group": "P4/mmm", "property": "relaxed structure and formation energy", "method": {"name": "r²SCAN", "program": "dft", "known_error": "On alloys and other crystals with few anions or none in our tests, it missed measured formation enthalpies by 0.05 eV per atom and volumes by 1.5% on average. Its competing phases and elements may have used any of our builds. Put on one zero, their energies agreed within 0.13 meV per atom in nine of ten, but about one magnetic run in fifty ended in another state."}, "notes": ["A learned potential took the relaxation's first steps, and DFT finished it. No distortion of lower symmetry was looked for, except any that an order of spins or orbitals brings, so the crystal may be unstable against one.", "The values with spin–orbit coupling rest on a further run, with no atom moved. All the others leave it out.", "The hull is built from a list of measured and predicted phases of these elements, in the same method. Most of those were relaxed by a learned potential and then loosely by DFT, which in a few left the potential's cell as it was.", "In our tests the cohesive energies of 22 transition metals missed by 0.4 eV per atom on average, and a compound carries its elements' errors in proportion.", "The states at the Fermi level are averaged over about 0.1 eV.", "A label such as Pd1 counts that element's sites, in the structure's order.", "The formation energy is relative to hcp Sc (ferromagnetic in r²SCAN, unlike the real metal; the moments lower that metal by about 40 meV per Sc atom), fcc Pd (ferromagnetic in r²SCAN, unlike the real metal; the moments lower that metal by about 10 meV per Pd atom) and fcc Pt.", "Our list of phases has no other structure of this formula, so none was compared."], "structure": {"cell": {"a": 3.936, "c": 11.968}, "sites": [["Sc", "2g", 0, 0, 0.3319], ["Pd", "1c", 0.5, 0.5, 0], ["Pd", "2e", 0, 0.5, 0.5], ["Pd", "2h", 0.5, 0.5, 0.3328], ["Pd", "4i", 0, 0.5, 0.1661], ["Pt", "1a", 0, 0, 0]], "relaxed_in": "r²SCAN", "before_relaxation": {"source": "a calculated one from the Alexandria database", "space_group": "P4/mmm", "cell": {"a": 3.974, "c": 12.059}, "sites": [["Sc", "2g", 0, 0, 0.332], ["Pd", "1c", 0.5, 0.5, 0], ["Pd", "2e", 0, 0.5, 0.5], ["Pd", "2h", 0.5, 0.5, 0.3325], ["Pd", "4i", 0, 0.5, 0.1657], ["Pt", "1a", 0, 0, 0]]}}, "values": {"formation_energy_eV_per_atom": -0.59, "energy_above_hull_meV_per_atom": 42, "cohesive_energy_eV_per_atom": 4.81, "band_gap_eV": 0.0, "states_at_fermi_level_per_eV_per_atom": 0.68, "unenhanced_sommerfeld_coefficient_mJ_per_K2_per_mol_of_atoms": 1.59, "density_g_per_cm3": 11.13, "volume_Å3_per_atom": 15.45, "magnetic_order": "none", "formation_energy_with_spin_orbit_eV_per_atom": -0.589, "band_gap_with_spin_orbit_eV": 0.0, "states_at_fermi_level_with_spin_orbit_per_eV_per_atom": 0.68, "dimensions_of_bonding": 3, "is_polar": false, "nearest_neighbours_Å": {"Pd–Pd": 2.78, "Pd–Pt": 2.78, "Sc–Pd": 2.78}, "neighbours": {"Sc": "12 Pd (4 at 2.78, 4 at 2.79 and 4 at 2.81 Å) [cuboctahedron]", "Pd1": "4 Pt at 2.78 Å and 8 Pd at 2.80 Å [cuboctahedron]", "Pd2": "8 Pd (4 at 2.78 and 4 at 2.81 Å) and 4 Sc at 2.81 Å [cuboctahedron]", "Pd3": "4 Sc at 2.78 Å and 8 Pd (4 at 2.80 and 4 at 2.81 Å) [cuboctahedron]", "Pd4": "8 Pd (4 at 2.78 and 4 at 2.80 Å), 2 Sc at 2.79 Å and 2 Pt at 2.80 Å [cuboctahedron]", "Pt": "12 Pd (4 at 2.78 and 8 at 2.80 Å) [cuboctahedron]"}, "shortest_distances_of_other_pairs_Å": {"Sc–Sc": 3.94, "Pt–Pt": 3.94, "Sc–Pt": 3.97}, "lowest_mixture_of_other_formulas": [{"formula": "ScPd5", "space_group": "Cmmm", "share_of_atoms": 0.722, "formation_energy_eV_per_atom": -0.607, "structure_is_from": "OQMD"}, {"formula": "ScPd8", "space_group": "I4/mmm", "share_of_atoms": 0.167, "formation_energy_eV_per_atom": -0.417, "structure_is_from": "Alexandria"}, {"formula": "ScPt3", "space_group": "Pm-3m", "share_of_atoms": 0.111, "formation_energy_eV_per_atom": -1.119, "structure_is_from": "the Materials Project"}], "energy_above_that_mixture_meV_per_atom": 42}, "notes_on_the_results": {"notes": ["No lower state came from starting with parallel or opposed spins."]}, "run_times": {"relaxation_and_ground_state": ["The learned potential PET-MAD, first guess at the structure, which DFT may not use (12 atoms): 15 s on 4 vCPUs (AMD EPYC).", "r²SCAN single point, 9 runs (12 atoms): from 12 s (196 k-points, light settings) to 29 s (243 k-points, spin-polarised, light settings) on 4 vCPUs (Intel Xeon), summing to 3.1 min.", "r²SCAN single point, 3 runs (24 atoms, spin-polarised, light settings): from 23 s (100 k-points) to 45 s (128 k-points) on 16 vCPUs (Intel Xeon), summing to 99 s.", "r²SCAN relaxation, 2 runs (12 atoms, 4 steps): 12 s (196 k-points) and 12 s (486 k-points) on 16 vCPUs.", "r²SCAN single point with band energies (12 atoms, 256 k-points, bands at 126 k-points): 12 s on 16 vCPUs (Intel Xeon).", "r²SCAN single point with density of states (12 atoms, 128 k-points, 1,024-point k-mesh for the density of states): 13 s on 16 vCPUs (Intel Xeon).", "r²SCAN+SOC single point with density of states (12 atoms, 128 k-points, 1,024-point k-mesh for the density of states): 43 s on 16 vCPUs (Intel Xeon).", "Together these used 64 vCPU-minutes."]}}